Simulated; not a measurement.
{"formula": "Ca5Ga2Sn5", "space_group": "C2/m", "property": "Bader charges", "method": {"name": "r²SCAN, with Bader's analysis of the density", "program": "our DFT code", "known_error": "In our tests on over 100 crystals, our DFT code's and VASP's mean charges of an element differed by 0.01 e in the median, and by about 0.3 e at most, in perchlorates, where our DFT code's match a calculation with all the electrons."}, "notes": ["Sites are numbered by element in the order of the structure's list, and are given only where an element's atoms differ by 0.05 e or more.", "A Bader charge is not an oxidation state: in a salt it's usually smaller, and in an alloy it also counts how the atoms share the space.", "Our own script averages the atoms' charges, and gives any maximum of the density on a bond between two like atoms of a non-metal or metalloid to those atoms.", "Electrons between the atoms, as in an electride, count as an atom's unless the density has a maximum there.", "The values leave out spin–orbit coupling."], "caution": "The crystal's structure or ground state is in some doubt; see the notes after the results.", "values": {"mean_charges_e": {"Ca": 1.35, "Ga": -0.5, "Sn": -1.15}, "charges_of_unlike_sites_e": {"Sn1": -0.85, "Sn2": -1.11, "Sn3": -1.33}, "mean_basin_volumes_Å3": {"Ca": 15.5, "Ga": 25.1, "Sn": 39.9}}, "structure": {"cell": {"a": 16.171, "b": 4.674, "c": 11.109, "beta": 128.85}, "sites": [["Ca", "2a", 0, 0, 0], ["Ca", "4i", 0.109, 0, 0.4187], ["Ca", "4i", 0.1848, 0, 0.8262], ["Ga", "4i", 0.3608, 0, 0.7727], ["Sn", "2d", 0, 0.5, 0.5], ["Sn", "4i", 0.2555, 0, 0.3122], ["Sn", "4i", 0.4435, 0, 0.1547]], "relaxed_in": "r²SCAN", "starting_structure": "a calculated one from the Alexandria database"}, "ground_state": {"method": "r²SCAN", "program": "our DFT code", "energy_above_hull_meV_per_atom": 90, "magnetic_order": "none"}, "notes_on_the_results": {"notes": ["The remaining notes are on the crystal's structure and ground state.", "Started from a learned potential's guess instead, DFT relaxes the crystal into another form, with space group C2/m and 28.02 Å³ per atom, which is 5 meV per atom lower."]}, "run_times": {"this_property": ["Our DFT code, r²SCAN single point with Bader charges (12 atoms, 300 k-points): 18 s on 16 vCPUs (AMD EPYC)."]}}